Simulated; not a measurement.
{"formula": "Pd2HfIn", "space_group": "Fm-3m", "property": "a structure, formation energy and energy above competing phases from up to four learned potentials", "method": {"name": "a look by learned potentials, starting from the crystal as relaxed in r²SCAN", "program": "UPET 0.3.1; MACE 0.3.16; ASE 3.30", "run_in": "the learned potential PET-MAD", "as_run": ["Learned potentials relaxed the crystal again, with its symmetry kept, so the structure and all values here come from their relaxations and not from DFT's. They give no moments and no gap. This is PET-MAD's structure."], "in_general": "Up to four learned potentials, and not DFT, relax the crystal, its elements and its likeliest competing phases: PET-MAD 1.6 and PET-OMATPES, which learned r²SCAN, and PET-OMat and MACE-MPA-0, which learned PBE. The first that suits it gives the values. None has dispersion or tells magnetic orders apart. For nine in ten dense, nonmagnetic crystals, volume was within 1% of r²SCAN's, and energy above competing phases within 25 meV per atom. ASE relaxes each structure, and our own scripts compare their energies. A gas is taken as a solid, with a fixed correction to r²SCAN's gas in the potentials that learned that functional."}, "notes": ["potential | learned from | space group | volume (Å³ per atom) | formation energy (eV per atom) | height above the lowest mixture (meV per atom)", "Fixed settings of the potentials' relaxations of a crystal and its competing phases, unless a run says otherwise: BFGS moves the atoms and the cell together, in steps of up to 0.15 Å, until the forces are under 0.003 eV/Å or ten energies in a row lie within 0.04 meV per atom. It stops after 300 steps, or fewer in a cell of over 20 atoms, and has then settled only if its energy moved by under 2 meV per atom in the last fifth of those steps."], "structure": {"cell": {"a": 6.546}, "sites": [["Pd", "8c", 0.25, 0.25, 0.25], ["Hf", "4a", 0, 0, 0], ["In", "4b", 0.5, 0.5, 0.5]], "relaxed_in": "r²SCAN", "starting_structure": "a calculated one from the Materials Cloud three-dimensional crystals database, as copied in the data set Massive Atomic Diversity"}, "values": {"volume_in_a_learned_potential_at_its_own_relaxed_structure_in_Å³_per_atom": 17.51, "formation_energy_in_a_learned_potential_at_its_own_relaxed_structures_in_eV_per_atom": -0.728, "energy_above_competing_phases_in_a_learned_potential_at_its_own_relaxed_structures_in_meV_per_atom": -22}, "notes_on_the_results": {"notes": ["Learned potentials relaxed the crystal again, with its symmetry kept, so the structure and all values here come from their relaxations and not from DFT's. They give no moments and no gap. This is PET-MAD's structure.", "Relaxed Pd₂HfIn: space group Fm-3m, 4 atoms in the primitive cell, 17.51 Å³ per atom, 12.00 g/cm³", "{\"group\": \"Fm-3m\", \"cell\": {\"a\": 6.544}, \"sites\": [[\"Pd\", \"8c\", 0.25, 0.25, 0.25], [\"Hf\", \"4a\", 0, 0, 0], [\"In\", \"4b\", 0.5, 0.5, 0.5]]}", "Neighbours: Pd has 4 Hf at 2.83 Å, 4 In at 2.83 Å and 6 Pd at 3.27 Å. Hf has 8 Pd at 2.83 Å and 6 In at 3.27 Å. In has 8 Pd at 2.83 Å and 6 Hf at 3.27 Å.", "PET-MAD | r²SCAN | Fm-3m | 17.51 | −0.728 | −22", "PET-OMATPES | r²SCAN | Fm-3m | 17.51 | −0.739 | −27", "PET-OMat | PBE | Fm-3m | 17.89 | −0.680 | −20", "MACE-MPA-0 | PBE | Fm-3m | 17.93 | −0.697 | −27", "Each potential's energies are on its own scale. It relaxed the elements too, and the listed phases that were likeliest to compete: 15 compounds of other formulas. In PET-MAD the energy above these competing phases is −22 meV per atom, which is the height above the mixture.", "In PET-MAD and PET-OMATPES, the lowest mixture is 45% Hf₂Pd₂In (from the Materials Project, space group P4_2/mnm), 29% HfPd₃ (space group P6_3/mmc) and 27% Pd₂In₃ (from the Materials Project, space group P-3m1), by atoms. In PET-OMat, it is 45% Hf₂Pd₂In (from the Materials Project, space group P4_2/mnm), 29% HfPd₃ (from the Materials Project, space group Pm-3m) and 27% Pd₂In₃ (from the Materials Project, space group P-3m1), by atoms. In MACE-MPA-0, it is 45% Hf₂Pd₂In (from the Materials Project, space group P4_2/mnm), 29% HfPd₃ (from the Materials Project, space group P6_3/mmc) and 27% Pd₂In₃ (from the Materials Project, space group P-3m1), by atoms.", "Relaxing the crystal took 2 steps in PET-MAD, 0 steps in PET-OMATPES (from PET-MAD's result), 3 steps in PET-OMat and 3 steps in MACE-MPA-0."]}, "run_times": {"this_calculation": ["The learned potentials MACE-MPA-0, PET-MAD, PET-OMat and PET-OMATPES, relaxation in each, 21 runs: from 13 s (4 atoms) to 52 s (40 atoms) on 4 vCPUs, summing to 10 min."]}}